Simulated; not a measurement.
{"formula": "CsBaCrO4", "space_group": "P2_1/m", "property": "band gap", "method": {"name": "HSE06, without phonons or spin–orbit coupling", "program": "dft", "known_error": "In our tests on 44 magnetic insulators of 3d metals, HSE06 missed the measured gap, mostly an edge of absorption, by 0.7 eV on average, and was usually too wide."}, "notes": ["The least direct gap is taken within one spin.", "HSE06's band edges were sought on its k-mesh, at points where the ground state's bands lie at or near their edges, and where its own levels pointed to a narrower gap. So a place that symmetry doesn't fix is usually taken from those bands, and is only rough.", "HSE06 can hold up moments and open a false gap in a compound that is really a metal, as many with one d electron or a mixed valence are.", "Coordinates of k are in the reciprocal axes of the conventional cell.", "The remaining notes are on the crystal's structure and ground state.", "r²SCAN+U can choose the wrong magnetic order, or give one to a crystal that really has none."], "caution": "The crystal's structure or ground state is in some doubt; see the notes after the results.", "values": {"band_gap_eV": 2.32, "gap_type": "indirect", "valence_top_at": "zone-boundary point k = (0, 0, 0.5)", "conduction_bottom_at": "Γ", "least_direct_gap_eV": 2.36, "least_direct_gap_at": "near k = (0.03, 0, 0.09)", "sizes_of_the_largest_moments_within_atomic_spheres_μB": {"Cr": 0.77}}, "structure": {"cell": {"a": 6.403, "b": 5.921, "c": 8.105, "beta": 105.04}, "sites": [["Cs", "2e", 0.2191, 0.25, 0.4411], ["Ba", "2e", 0.2623, 0.25, 0.9455], ["Cr", "2e", 0.7222, 0.25, 0.8183], ["O", "2e", 0.8796, 0.25, 0.0235], ["O", "2e", 0.8975, 0.25, 0.6934], ["O", "4f", 0.4461, 0.5232, 0.2078]], "relaxed_in": "r²SCAN+U (U = 1 eV on Cr)", "starting_structure": "a calculated one from the Alexandria database"}, "ground_state": {"method": "r²SCAN+U", "program": "dft", "energy_above_hull_meV_per_atom": 44, "band_gap_eV": 0.59, "magnetic_order": "ferromagnetic", "kind_of_order_is_decided_in_this_method": false}, "notes_on_the_results": {"notes": ["Both edges belong to the majority spin.", "The remaining notes are on the crystal's structure and ground state.", "The magnetic order is undecided, since the lowest states are too close to rank with confidence.", "The gap depends on the order: in r²SCAN+U and on the same k-points, another state, with opposed spins and no net moment, has a gap that is 0.17 eV wider."]}, "run_times": {"this_property": ["HSE06 single point with band energies (14 atoms, 24 k-points, bands at 5 k-points, spin-polarised): 54 s on 16 vCPUs (Intel Xeon)."]}}